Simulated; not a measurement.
{"formula": "CuCd(AsO4)(OH)", "space_group": "Pnma", "property": "magnetic ground state among collinear orders", "method": {"name": "r²SCAN", "program": "dft", "known_error": "On insulators without a U in our tests, it told rightly whether a magnet has a net moment or is an antiferromagnet in 124 of 135, missed measured ordered moments by 0.4 μB on average, and gave an order to 9 of 22 that really have none. Its competing phases and elements may have used any of our builds. Put on one zero, their energies agreed within 0.13 meV per atom in nine of ten, but about one magnetic run in fifty ended in another state."}, "notes": ["The moments are spins alone, and a site's is that within a sphere whose radius is about 0.4 of its atom's shortest bond.", "A label such as O1 counts that element's sites, in the structure's order."], "caution": "Some of these results are doubtful; see the notes after them.", "values": {"magnetic_order": "antiferromagnetic", "kind_of_order_is_decided_in_this_method": true, "net_moment_μB_per_formula_unit": 0.0, "site_moments_μB": {"Cu": [0.7, -0.7], "O1": [0.07, -0.07, 0.0], "O2": [0.09, -0.09, 0.0]}, "list_of_orders": [{"order": "the ground state's order (spins opposed in half of the Cu–Cu pairs at 2.94 Å, 2/3 at 5.87 Å and none at 7.40 Å)", "energy_meV_per_magnetic_atom": -2.9}, {"order": "spins opposed in half of the Cu–Cu pairs at 2.94 Å, 1/3 at 5.87 Å and none at 7.40 Å", "energy_meV_per_magnetic_atom": -2.4}, {"order": "spins opposed in half of the Cu–Cu pairs at 2.94 Å, all at 5.87 Å and none at 7.40 Å", "energy_meV_per_magnetic_atom": -2.4}, {"order": "spins opposed in half of the Cu–Cu pairs at 2.94 Å, 2/3 at 5.87 Å and all at 7.40 Å", "energy_meV_per_magnetic_atom": -2.4}, {"order": "spins opposed in all of the Cu–Cu pairs at 2.94 Å, 2/3 at 5.87 Å and none at 7.40 Å", "energy_meV_per_magnetic_atom": -1.7}, {"order": "parallel spins", "energy_meV_per_magnetic_atom": 0}]}, "structure": {"cell": {"a": 7.394, "b": 5.876, "c": 9.113}, "sites": [["Cu", "4a", 0, 0, 0], ["Cd", "4c", 0.1237, 0.25, 0.3162], ["H", "4c", 0.2608, 0.25, 0.0275], ["As", "4c", 0.1307, 0.25, 0.659], ["O", "4c", 0.1372, 0.25, 0.0695], ["O", "4c", 0.3193, 0.25, 0.5462], ["O", "4c", 0.4655, 0.25, 0.9681], ["O", "8d", 0.1247, 0.0105, 0.762]], "relaxed_in": "r²SCAN", "starting_structure": "a measured one from the Crystallography Open Database"}, "ground_state": {"method": "r²SCAN", "program": "dft", "energy_above_hull_meV_per_atom": 0}, "notes_on_the_results": {"notes": ["By their coarse meshes of k-points, the list's energies can be several meV off.", "Spins are opposed in half of the Cu–Cu pairs at 2.94 Å.", "This is the lowest state found from 15 collinear starts. The list's distances and energies, per Cu, are from rougher runs with fewer k-points, on the structure relaxed from parallel spins. With the two compared states relaxed and with the full k-points, this state lies 3.7 meV per Cu below parallel spins. The list leaves out further states, from −1.1 up.", "Without a U, the gap in r²SCAN of a compound with moments on an open d shell can be several times too narrow."]}}